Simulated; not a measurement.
{"formula": "BaAlGeH", "space_group": "P3m1", "property": "orbital make-up of the electronic states", "method": {"name": "r²SCAN, with Löwdin's projections of the states", "program": "our DFT code", "known_error": "In our tests on 61 crystals, our DFT code and VASP agreed within 0.05 eV on a centre and 1 point on a share nine times in ten, but another choice of orbitals often changes a share by 10 to 60% of itself, and typically moves a centre by 0.1 eV, or by 0.3 for an early metal's d and 0.7 for a metal's p."}, "notes": ["Our DFT code projects the states on free atoms' orbitals, made orthogonal by Löwdin's method, and our own script averages over energy, so counts and shares are approximate.", "A shell's centre is the mean energy of the middle 80% of its filled states, over all its element's atoms, and its marks are the means around their 10% and 90% points. Its count includes its share of the bonds, so a formally empty shell has one too.", "The shares of the highest filled and the lowest empty state are means over any states that are degenerate with them. Those within 0.3 eV can differ, since a flatter band nearby can outweigh that state.", "The rest of the states lies in shells that aren't named, such as most elements' outer s, or in no orbital, as between the atoms. Most metals' empty p shells aren't projected on, so their neighbours' counts and shares take in part of that weight.", "The empty d shell of Ba is projected on for the shares, and not for the counts.", "The d shell of Ba is wide enough to take in part of the neighbours' states, so its weight in the filled states can be too high.", "These states are calculated without spin–orbit coupling, which would split Ba 5p."], "values": {"filled_shells": {"Ba 5p": {"electrons_per_atom": 6.0, "centre_eV": -13.12, "lower_mark_eV": -13.4, "upper_mark_eV": -12.0}, "Al 3p": {"electrons_per_atom": 2.1, "centre_eV": -3.5, "lower_mark_eV": -9.1, "upper_mark_eV": -0.8}, "Ge 4s": {"electrons_per_atom": 1.3, "centre_eV": -7.91, "lower_mark_eV": -8.9, "upper_mark_eV": -4.7}, "Ge 4p": {"electrons_per_atom": 3.6, "centre_eV": -1.45, "lower_mark_eV": -4.6, "upper_mark_eV": -0.4}, "H 1s": {"electrons_per_atom": 1.3, "centre_eV": -4.36, "lower_mark_eV": -5.9, "upper_mark_eV": -1.3}}, "shares_within_0.3_eV_of_the_valence_band_top_percent": {"Ge 4p": 61, "Al 3p": 11, "Ba 5d": 11, "H 1s": 10, "the rest": 6}, "shares_within_0.3_eV_of_the_conduction_band_bottom_percent": {"Ba 5d": 44, "Al 3p": 28, "Ge 4p": 10, "Ge 4s": 6, "H 1s": 1, "the rest": 11}, "shares_of_the_highest_filled_state_percent": {"Ge 4p": 64, "H 1s": 17, "Al 3p": 7, "Ba 5d": 4, "the rest": 8}, "shares_of_the_lowest_empty_state_percent": {"Ba 5d": 42, "Al 3p": 28, "Ge 4p": 8, "Ge 4s": 8, "H 1s": 1, "the rest": 13}}, "structure": {"cell": {"a": 4.345, "c": 5.264}, "sites": [["Ba", "1a", 0, 0, 0], ["Al", "1b", "1/3", "2/3", 0.4603], ["Ge", "1c", "2/3", "1/3", 0.5478], ["H", "1b", "1/3", "2/3", 0.1334]], "relaxed_in": "r²SCAN", "starting_structure": "a measured one, of the deuterated compound, from the Crystallography Open Database"}, "ground_state": {"method": "r²SCAN", "program": "our DFT code", "energy_above_hull_meV_per_atom": 0, "magnetic_order": "none"}, "notes_on_the_results": {"notes": ["Energies are from the valence-band top, and states are counted down to −12 eV, or −17 for Ba 5p, Al 3p, Ge 4s and Ge 4p. A shell may have gaps between its marks, so its centre is a mean and needn't be a level. Weight in a distant band can pull a mark far out, and the centre too.", "The highest energy at which Ba 5p holds most of the states is −12.79 eV, and the next band begins 3.20 eV above that.", "The remaining notes are on the crystal's structure and ground state.", "At its size, the gap in r²SCAN is typically 20 to 40% too narrow, by our tests, and can be under half the real one."]}, "run_times": {"this_property": ["Our DFT code, r²SCAN single point with density of states, 2 runs (4 atoms, 245 k-points, 2,475-point k-mesh for the density of states): 15 to 17 s each on 4 vCPUs (AMD EPYC).", "Of these, the runs added for the analysis of the shells (methods run: r²SCAN) used 68 vCPU-seconds.", "Of these, the runs added for the analysis of the band edges (methods run: r²SCAN) used 60 vCPU-seconds.", "A calculation may also rest on runs that weren't added for it."]}}